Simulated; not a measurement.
{"formula": "La3Rh4Si4", "space_group": "Immm", "property": "relaxed structure and formation energy", "method": {"name": "r²SCAN", "program": "dft", "known_error": "On alloys and other crystals with few anions or none in our tests, it missed measured formation enthalpies by 0.05 eV per atom and volumes by 1.5% on average. Its competing phases and elements may have used one too. Put on one zero, their energies agreed within 0.13 meV per atom in nine of ten, but about one magnetic run in fifty ended in another state."}, "notes": ["A learned potential took the relaxation's first steps, and DFT finished it. No distortion of lower symmetry was looked for, except any that an order of spins or orbitals brings, so the crystal may be unstable against one.", "The hull is built from a list of measured and predicted phases of these elements, in the same method. Most of those were relaxed by a learned potential and then loosely by DFT, which in a few left the potential's cell as it was.", "In our tests the cohesive energies of 22 transition metals missed by 0.4 eV per atom on average, and a compound carries its elements' errors in proportion.", "The states at the Fermi level are averaged over about 0.1 eV.", "A label such as La1 counts that element's sites, in the structure's order.", "The formation energy is relative to double hcp La, fcc Rh and diamond Si.", "Our list of phases has no other structure of this formula, so none was compared."], "values": {"formation_energy_eV_per_atom": -1.077, "energy_above_hull_meV_per_atom": 12, "cohesive_energy_eV_per_atom": 5.82, "band_gap_eV": 0.0, "states_at_fermi_level_per_eV_per_atom": 0.49, "unenhanced_sommerfeld_coefficient_mJ_per_K2_per_mol_of_atoms": 1.15, "density_g_per_cm3": 7.25, "volume_Å3_per_atom": 19.59, "magnetic_order": "none", "dimensions_of_bonding": 3, "is_polar": false, "nearest_neighbours_Å": {"Si–Si": 2.4, "Rh–Si": 2.42, "La–Rh": 3.14, "La–Si": 3.16}, "neighbours": {"La1": "8 Si at 3.18 Å and 4 Rh at 3.26 Å", "La2": "8 Rh (4 at 3.14, 2 at 3.33 and 2 at 3.37 Å) and 6 Si (2 at 3.16 and 4 at 3.26 Å) [1 more Si at 3.85 Å]", "Rh1": "4 Si at 2.42 Å, 4 Rh at 2.95 Å and 4 La (2 at 3.33 and 2 at 3.37 Å)", "Rh2": "3 Si (2 at 2.45 and 1 at 2.46 Å) and 6 La (4 at 3.14 and 2 at 3.26 Å)", "Si1": "1 Si at 2.40 Å, 2 Rh at 2.45 Å and 6 La (2 at 3.16 and 4 at 3.18 Å)", "Si2": "5 Rh (4 at 2.42 and 1 at 2.46 Å) and 4 La at 3.26 Å [1 more La at 3.85 Å]"}, "lowest_mixture_of_other_formulas": [{"formula": "LaRhSi", "space_group": "P2_13", "share_of_atoms": 0.545, "formation_energy_eV_per_atom": -1.054, "structure_is_from": "the Materials Project"}, {"formula": "LaRh2Si2", "space_group": "I4/mmm", "share_of_atoms": 0.455, "formation_energy_eV_per_atom": -1.129, "structure_is_from": "the Materials Project"}], "energy_above_that_mixture_meV_per_atom": 12}, "structure": {"cell": {"a": 4.147, "b": 4.194, "c": 24.775}, "sites": [["La", "2a", 0, 0, 0], ["La", "4j", 0.5, 0, 0.1442], ["Rh", "4i", 0, 0, 0.2494], ["Rh", "4j", 0.5, 0, 0.399], ["Si", "4i", 0, 0, 0.4515], ["Si", "4j", 0.5, 0, 0.2996]], "relaxed_in": "r²SCAN", "before_relaxation": {"source": "a calculated one, made by putting other elements into a structure from the Materials Project or the Crystallography Open Database and relaxing it with the learned potential PET-OMat", "space_group": "Immm", "cell": {"a": 4.177, "b": 4.202, "c": 24.701}, "sites": [["La", "2a", 0, 0, 0], ["La", "4j", 0.5, 0, 0.1441], ["Rh", "4i", 0, 0, 0.2494], ["Rh", "4j", 0.5, 0, 0.3992], ["Si", "4i", 0, 0, 0.4516], ["Si", "4j", 0.5, 0, 0.3003]]}}, "notes_on_the_results": {"notes": ["The relaxed crystal is itself among the listed phases, one built by analogy with a form of Ce₃Rh₄Si₄.", "No lower state came from starting with parallel or opposed spins."]}, "run_times": {"relaxation_and_ground_state": ["The learned potential PET-MAD, first guess at the structure, which DFT may not use (11 atoms): 10 s on 4 vCPUs (Intel Xeon).", "r²SCAN single point, 8 runs (11 atoms): from 11 s (144 k-points, light settings) to 30 s (400 k-points) on 4 vCPUs (AMD EPYC), summing to 2.8 min.", "r²SCAN single point, 4 runs (22 atoms, spin-polarised, light settings): from 17 s (72 k-points) to 20 s (100 k-points) on 16 vCPUs (AMD EPYC), summing to 73 s.", "r²SCAN relaxation (11 atoms, 200 k-points, 5 steps): 12 s on 16 vCPUs (AMD EPYC).", "r²SCAN single point with band energies (11 atoms, 200 k-points, bands at 174 k-points): 13 s on 16 vCPUs (AMD EPYC).", "Together these used 38 vCPU-minutes."]}}